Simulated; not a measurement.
{"material": "amorphous Hf₀.₉Si₀.₁O₂ on monolayer WSe₂", "family": "amorphous insulators on monolayer channels", "design": {"channel": "WSe2", "host": "Hf", "guest": "Si", "share": 0.1, "nitrogen": 0}, "what": "one periodic stack of amorphous Hf₀.₉Si₀.₁O₂ and monolayer WSe₂, with two interfaces", "formula": "Hf36W12H8O84Se24Si4", "method": "A stack is periodic, with one perfect trigonal prismatic sheet of 12 formula units between the two faces of a film of the insulator. The film was melted and quenched alone by the learned potential PET-MAD, with every mass set to 25 u, and four hydrogens on each face, which extra anions balance (two H₂O in an oxide). Restraints kept it within 21 Å, the anions apart, and each hydrogen on an anion near its face. That potential, with D3's dispersion, laid the sheet on the film and set the stack's height. Then r²SCAN+rVV10 relaxed its atoms for up to about eight steps at Γ, and r²SCAN at one other k-point lined up the sheet and the film's middle by the potentials at their atoms. The insulator's edges are medians over 6 cells of the glass alone, which PET-MAD quenched and r²SCAN relaxed. They are from PBE0 with 1/ε∞ of exact exchange, in one snapshot of PET-MAD's zero-point and 300 K vibrations. The sheet is cut from the 2H crystal, as r²SCAN+rVV10 relaxes that. Its edges are the free sheet's in HSE06, each moved as spin–orbit coupling moves r²SCAN's. The code is our DFT code, but for the crystal, the spin–orbit shifts and the glass's ε∞, which are VASP's.", "check_against_measurements": {"summary": "This method failed its check, against 20 barriers for holes by photoemission on MoS₂ and WS₂ of one or more layers. A change of insulator was 1.31 eV off (root mean square), where 0.5 was allowed and predicting no change gives 1.28. The values were 1.0 eV off, and the worst, one each of TiO₂ and ZnO, 2.5 eV. Three changes of channel on silica were 0.95 eV off, against 0.57. Six conduction edges by internal photoemission were from 0.4 eV too low to 1.4 eV too high. These figures are from before hydrogen was tethered to the anions in the melt. The channel's gap, which the barrier for electrons subtracts, is unchecked, as are the density, the permittivity and the bonds.", "properties": {}}, "caveats": ["The barriers rest on the dipoles of the film's faces, which the potential and the assumed amount of hydrogen set, and the standard errors leave that out. The potential feels no long-range field, and nothing keeps a film unpolarised. So a stack's barriers are for the film's middle, between faces whose own can differ by 2 eV. An insulator that is grown on a sheet may meet it quite differently, and its screening of the sheet's gap isn't included.", "A stack has a gap if r²SCAN gives it over 0.3 eV at its one k-point. The others are averaged in, and the mean is unsound if they are the majority.", "By our own rule, a cell is partly crystallised if its cations' strongest Bragg peak is over half a perfect crystal's. Glassy ones have 0.15 to 0.4 of it, and some lie between.", "The hybrid's gaps of these glasses can miss those of real films by about 2 eV either way. Silica's is 9.9 eV against a measured 8.9 (Afanas'ev and Stesmans, 2000).", "The quick quench leaves defects in some films, such as molecules of water, or silicon with under four anions."], "this_stack": {"electron_barrier_ev": 1.592, "hole_barrier_ev": 3.125, "r2scan_gap_at_one_k_point_ev": 2.301}, "mean_of_all_stacks": {"electron_barrier_ev": 1.733, "hole_barrier_ev": 2.984, "percent_with_a_gap": 100.0}, "partly_crystallised": false, "strongest_bragg_peak_of_the_cations": 0.284, "closest_pair_across_without_hydrogen": {"atoms": "Se–O", "angstrom": 3.22}, "hydrogens_on_no_anion": 0, "quench_ps": 14.4, "structure_from_learned_potential": {"lattice_angstrom": [[11.424, 0.0, 0.0], [-5.712, 9.894, 0.0], [0.0, 0.0, 24.622]], "sites_fractional": [["W", 0.1741, 0.6792, 0.0617], ["Se", 0.8412, 0.3435, 0.9926], ["Se", 0.8397, 0.3468, 0.1277], ["W", 0.3406, 0.0117, 0.0614], ["Se", 0.01, 0.6805, 0.9926], ["Se", 0.0054, 0.6776, 0.1282], ["W", 0.174, 0.1783, 0.0616], ["Se", 0.8419, 0.847, 0.9928], ["Se", 0.8401, 0.8445, 0.1284], ["W", 0.34, 0.512, 0.0615], ["Se", 0.0069, 0.1779, 0.9946], ["Se", 0.0065, 0.1783, 0.1288], ["W", 0.5069, 0.8457, 0.0617], ["Se", 0.1739, 0.5127, 0.9945], ["Se", 0.1733, 0.5116, 0.1293], ["W", 0.5062, 0.3441, 0.0598], ["Se", 0.1748, 0.0126, 0.9937], ["Se", 0.1735, 0.0114, 0.129], ["W", 0.6747, 0.681, 0.0596], ["Se", 0.3388, 0.3452, 0.9935], ["Se", 0.3419, 0.3455, 0.1286], ["W", 0.8397, 0.0112, 0.0613], ["Se", 0.5054, 0.679, 0.9937], ["Se", 0.5084, 0.6785, 0.1286], ["W", 0.6735, 0.1784, 0.0608], ["Se", 0.3406, 0.845, 0.9939], ["Se", 0.3405, 0.8456, 0.1295], ["W", 0.8426, 0.5123, 0.0588], ["Se", 0.5066, 0.1771, 0.9929], ["Se", 0.5076, 0.1803, 0.1284], ["W", 0.0075, 0.8456, 0.0608], ["Se", 0.6734, 0.512, 0.992], ["Se", 0.6759, 0.5136, 0.1242], ["W", 0.0069, 0.3455, 0.0614], ["Se", 0.6733, 0.0111, 0.9937], ["Se", 0.674, 0.0129, 0.129], ["Hf", 0.0189, 0.2163, 0.6928], ["O", 0.0988, 0.3666, 0.624], ["O", 0.8501, 0.7902, 0.7707], ["O", 0.2028, 0.2183, 0.3741], ["O", 0.316, 0.7858, 0.7212], ["Hf", 0.6412, 0.5535, 0.4581], ["O", 0.2124, 0.5468, 0.7942], ["O", 0.9835, 0.7319, 0.5578], ["O", 0.263, 0.8672, 0.5038], ["O", 0.8315, 0.1993, 0.8181], ["Si", 0.9427, 0.2006, 0.282], ["Hf", 0.164, 0.4619, 0.5067], ["O", 0.1118, 0.3622, 0.8818], ["Hf", 0.6643, 0.7597, 0.7717], ["O", 0.4473, 0.6579, 0.6232], ["Hf", 0.9923, 0.8432, 0.7145], ["O", 0.5019, 0.9005, 0.522], ["O", 0.5769, 0.7258, 0.4657], ["Hf", 0.6284, 0.4929, 0.3124], ["Hf", 0.7801, 0.8969, 0.4912], ["O", 0.4756, 0.1951, 0.5072], ["O", 0.147, 0.8984, 0.782], ["Hf", 0.4923, 0.6638, 0.5455], ["O", 0.6395, 0.9786, 0.6238], ["O", 0.6016, 0.4602, 0.234], ["Hf", 0.8194, 0.8919, 0.3324], ["O", 0.2667, 0.4887, 0.4388], ["O", 0.6311, 0.8092, 0.6982], ["O", 0.9295, 0.4539, 0.3812], ["O", 0.1922, 0.0819, 0.4691], ["O", 0.846, 0.258, 0.2583], ["Hf", 0.1028, 0.902, 0.5208], ["O", 0.4269, 0.3448, 0.7954], ["O", 0.9935, 0.4081, 0.7309], ["O", 0.7518, 0.2535, 0.461], ["O", 0.1181, 0.7006, 0.3572], ["O", 0.8566, 0.793, 0.6466], ["O", 0.5887, 0.5548, 0.542], ["Hf", 0.9287, 0.6724, 0.354], ["Hf", 0.1184, 0.0297, 0.3935], ["O", 0.0963, 0.5967, 0.4621], ["O", 0.373, 0.1495, 0.7279], ["Hf", 0.0121, 0.3583, 0.8158], ["O", 0.2715, 0.5178, 0.6968], ["O", 0.6843, 0.9913, 0.4506], ["Hf", 0.792, 0.9362, 0.649], ["Hf", 0.1419, 0.533, 0.3872], ["Hf", 0.1461, 0.6014, 0.7111], ["O", 0.1328, 0.2515, 0.5288], ["O", 0.0678, 0.8388, 0.4377], ["Hf", 0.5868, 0.1049, 0.4992], ["Hf", 0.8017, 0.33, 0.324], ["Si", 0.9893, 0.1258, 0.5472], ["O", 0.1221, 0.2874, 0.7641], ["O", 0.3283, 0.4694, 0.5489], ["O", 0.1984, 0.2292, 0.6609], ["O", 0.693, 0.1485, 0.3648], ["O", 0.6642, 0.9136, 0.8028], ["Hf", 0.599, 0.3513, 0.5746], ["O", 0.765, 0.6979, 0.3174], ["Hf", 0.3181, 0.2433, 0.5129], ["Hf", 0.679, 0.1682, 0.6531], ["O", 0.3474, 0.8492, 0.6072], ["Hf", 0.5399, 0.3392, 0.7261], ["O", 0.2332, 0.4748, 0.3354], ["Hf", 0.2966, 0.1277, 0.6464], ["Hf", 0.4699, 0.8329, 0.6627], ["O", 0.6304, 0.8454, 0.35], ["O", 0.963, 0.0146, 0.7011], ["O", 0.5261, 0.0137, 0.7052], ["O", 0.0902, 0.5823, 0.6346], ["Hf", 0.3398, 0.4105, 0.3803], ["O", 0.9686, 0.9742, 0.5332], ["O", 0.3275, 0.7232, 0.4002], ["O", 0.4863, 0.6076, 0.7937], ["Hf", 0.7965, 0.6768, 0.5771], ["O", 0.4171, 0.3906, 0.305], ["O", 0.3053, 0.6651, 0.5298], ["Si", 0.9992, 0.4317, 0.6107], ["Hf", 0.3133, 0.431, 0.6317], ["O", 0.0949, 0.2806, 0.2578], ["O", 0.9346, 0.1122, 0.6086], ["O", 0.8032, 0.1128, 0.7025], ["O", 0.6052, 0.3064, 0.3371], ["O", 0.4748, 0.0128, 0.2872], ["Hf", 0.3445, 0.9718, 0.7517], ["Hf", 0.2406, 0.8377, 0.4169], ["O", 0.2297, 0.0559, 0.571], ["O", 0.8767, 0.0373, 0.2779], ["O", 0.7068, 0.8184, 0.5681], ["O", 0.6553, 0.1985, 0.5701], ["O", 0.5293, 0.2349, 0.6477], ["O", 0.4296, 0.381, 0.4575], ["O", 0.4366, 0.4285, 0.6946], ["O", 0.8741, 0.1129, 0.5055], ["Hf", 0.8899, 0.4587, 0.4673], ["Hf", 0.3295, 0.4493, 0.7625], ["Hf", 0.6688, 0.0785, 0.7775], ["O", 0.5536, 0.5389, 0.3821], ["Hf", 0.8493, 0.4731, 0.7549], ["Hf", 0.4957, 0.1059, 0.3547], ["O", 0.7245, 0.5061, 0.619], ["O", 0.9272, 0.4766, 0.8241], ["O", 0.9963, 0.8793, 0.3398], ["O", 0.4633, 0.983, 0.4221], ["Hf", 0.8559, 0.1687, 0.421], ["O", 0.183, 0.9452, 0.6795], ["O", 0.6922, 0.5017, 0.7588], ["O", 0.4848, 0.0348, 0.807], ["O", 0.9444, 0.2434, 0.3464], ["O", 0.732, 0.4609, 0.5084], ["O", 0.8562, 0.3366, 0.6384], ["O", 0.2848, 0.0092, 0.3716], ["O", 0.8009, 0.735, 0.4862], ["O", 0.8272, 0.5169, 0.3002], ["O", 0.0118, 0.3481, 0.4483], ["O", 0.6906, 0.2753, 0.7322], ["O", 0.9946, 0.6543, 0.7235], ["Si", 0.3457, 0.8202, 0.5437], ["O", 0.9008, 0.9979, 0.4071], ["O", 0.4018, 0.3136, 0.59], ["Hf", 0.5261, 0.8324, 0.413], ["O", 0.9839, 0.4339, 0.5445], ["O", 0.8031, 0.5639, 0.4147], ["H", 0.6848, 0.4771, 0.2172], ["H", 0.1542, 0.3584, 0.281], ["H", 0.3722, 0.3476, 0.2718], ["H", 0.5466, 0.0085, 0.2688], ["H", 0.1106, 0.8713, 0.8179], ["H", 0.0855, 0.2928, 0.9089], ["H", 0.4914, 0.4086, 0.821], ["H", 0.266, 0.6144, 0.8208]]}, "structure_after_r2scan": {"lattice_angstrom": [[11.424, 0.0, 0.0], [-5.712, 9.894, 0.0], [0.0, 0.0, 24.622]], "sites_fractional": [["W", 0.2406, 0.7031, 0.0396], ["Se", 0.9077, 0.3686, 0.9711], ["Se", 0.9069, 0.3692, 0.1072], ["W", 0.4071, 0.0358, 0.0391], ["Se", 0.0742, 0.7027, 0.9712], ["Se", 0.073, 0.7021, 0.107], ["W", 0.2407, 0.2024, 0.0394], ["Se", 0.9066, 0.869, 0.9712], ["Se", 0.9065, 0.8686, 0.1072], ["W", 0.4069, 0.5357, 0.0395], ["Se", 0.0728, 0.2015, 0.9725], ["Se", 0.0733, 0.2021, 0.1073], ["W", 0.5736, 0.8692, 0.0392], ["Se", 0.2409, 0.5372, 0.9719], ["Se", 0.2406, 0.5361, 0.1075], ["W", 0.573, 0.3687, 0.039], ["Se", 0.2403, 0.0357, 0.9713], ["Se", 0.2402, 0.0355, 0.1071], ["W", 0.7402, 0.7025, 0.039], ["Se", 0.4064, 0.3692, 0.9712], ["Se", 0.4069, 0.3689, 0.1073], ["W", 0.9057, 0.0347, 0.0395], ["Se", 0.5733, 0.7024, 0.9713], ["Se", 0.5738, 0.7025, 0.1071], ["W", 0.7406, 0.2025, 0.0391], ["Se", 0.4069, 0.8691, 0.9713], ["Se", 0.4073, 0.8697, 0.1072], ["W", 0.9074, 0.5354, 0.0387], ["Se", 0.5737, 0.2023, 0.9711], ["Se", 0.5737, 0.2026, 0.107], ["W", 0.0733, 0.869, 0.0392], ["Se", 0.7401, 0.5354, 0.9711], ["Se", 0.7406, 0.5355, 0.1063], ["W", 0.0739, 0.3697, 0.0396], ["Se", 0.7399, 0.0355, 0.9713], ["Se", 0.7399, 0.0359, 0.1073], ["Hf", 0.9828, 0.2074, 0.692], ["O", 0.1022, 0.3881, 0.6126], ["O", 0.8338, 0.7896, 0.778], ["O", 0.1887, 0.2099, 0.3832], ["O", 0.2958, 0.7859, 0.727], ["Hf", 0.6287, 0.5405, 0.4634], ["O", 0.1793, 0.5578, 0.7967], ["O", 0.9693, 0.731, 0.5643], ["O", 0.2507, 0.8617, 0.5126], ["O", 0.8114, 0.1906, 0.827], ["Si", 0.9303, 0.1844, 0.2886], ["Hf", 0.1452, 0.453, 0.5153], ["O", 0.1548, 0.3785, 0.858], ["Hf", 0.6401, 0.7363, 0.7771], ["O", 0.4316, 0.6528, 0.628], ["Hf", 0.9754, 0.8479, 0.7214], ["O", 0.4889, 0.8952, 0.5321], ["O", 0.5587, 0.7203, 0.4704], ["Hf", 0.6082, 0.4805, 0.3102], ["Hf", 0.7654, 0.8887, 0.4937], ["O", 0.4617, 0.1925, 0.5174], ["O", 0.1327, 0.9017, 0.789], ["Hf", 0.4788, 0.6568, 0.5495], ["O", 0.6185, 0.9727, 0.6327], ["O", 0.5812, 0.5025, 0.2332], ["Hf", 0.8077, 0.8775, 0.3393], ["O", 0.2447, 0.4716, 0.4466], ["O", 0.6112, 0.7964, 0.7045], ["O", 0.914, 0.4432, 0.3823], ["O", 0.1828, 0.0799, 0.4771], ["O", 0.8345, 0.2406, 0.2631], ["Hf", 0.095, 0.9022, 0.5292], ["O", 0.3927, 0.3373, 0.8035], ["O", 0.9609, 0.4209, 0.7414], ["O", 0.731, 0.2447, 0.4677], ["O", 0.1033, 0.6923, 0.3643], ["O", 0.8367, 0.7835, 0.6536], ["O", 0.5766, 0.5477, 0.5486], ["Hf", 0.9098, 0.6528, 0.3568], ["Hf", 0.1047, 0.02, 0.4021], ["O", 0.0815, 0.5904, 0.4673], ["O", 0.3544, 0.1477, 0.736], ["Hf", 0.9832, 0.3586, 0.8179], ["O", 0.2394, 0.5109, 0.7024], ["O", 0.6664, 0.9833, 0.4564], ["Hf", 0.7671, 0.9213, 0.653], ["Hf", 0.1274, 0.5227, 0.3936], ["Hf", 0.1204, 0.6046, 0.7168], ["O", 0.1133, 0.2416, 0.533], ["O", 0.0592, 0.8378, 0.4482], ["Hf", 0.5708, 0.1, 0.5086], ["Hf", 0.7835, 0.3153, 0.3255], ["Si", 0.9702, 0.1163, 0.5514], ["O", 0.0783, 0.2832, 0.7617], ["O", 0.3191, 0.4613, 0.5512], ["O", 0.1698, 0.2283, 0.6638], ["O", 0.6761, 0.1443, 0.3726], ["O", 0.6451, 0.8941, 0.8092], ["Hf", 0.5806, 0.3465, 0.5819], ["O", 0.7508, 0.6836, 0.3235], ["Hf", 0.3022, 0.2446, 0.5208], ["Hf", 0.659, 0.1654, 0.6629], ["O", 0.3266, 0.8347, 0.6156], ["Hf", 0.5145, 0.3408, 0.7354], ["O", 0.2217, 0.4663, 0.3426], ["Hf", 0.2772, 0.1336, 0.6546], ["Hf", 0.451, 0.8253, 0.6712], ["O", 0.62, 0.8358, 0.3564], ["O", 0.9355, 0.0099, 0.7049], ["O", 0.5095, 0.012, 0.7135], ["O", 0.049, 0.5719, 0.6421], ["Hf", 0.3275, 0.401, 0.3873], ["O", 0.9521, 0.9666, 0.5371], ["O", 0.3127, 0.7125, 0.4086], ["O", 0.4514, 0.6009, 0.7984], ["Hf", 0.7826, 0.6712, 0.5829], ["O", 0.3954, 0.371, 0.3106], ["O", 0.2895, 0.657, 0.5368], ["Si", 0.981, 0.4273, 0.6133], ["Hf", 0.2974, 0.4344, 0.6375], ["O", 0.0843, 0.2645, 0.2663], ["O", 0.9145, 0.1019, 0.6128], ["O", 0.7739, 0.103, 0.7137], ["O", 0.5829, 0.2838, 0.329], ["O", 0.449, 0.9542, 0.3094], ["Hf", 0.3309, 0.972, 0.7597], ["Hf", 0.2229, 0.8259, 0.4248], ["O", 0.216, 0.0583, 0.5794], ["O", 0.8667, 0.0216, 0.2845], ["O", 0.692, 0.8121, 0.5737], ["O", 0.6442, 0.1989, 0.5799], ["O", 0.51, 0.233, 0.6556], ["O", 0.4186, 0.3748, 0.4639], ["O", 0.4043, 0.4174, 0.7031], ["O", 0.8544, 0.1051, 0.5109], ["Hf", 0.8734, 0.4508, 0.4719], ["Hf", 0.2877, 0.44, 0.7738], ["Hf", 0.6522, 0.0599, 0.7866], ["O", 0.5443, 0.519, 0.3855], ["Hf", 0.8233, 0.4867, 0.7658], ["Hf", 0.4766, 0.0919, 0.3607], ["O", 0.7167, 0.4997, 0.6248], ["O", 0.8924, 0.4701, 0.8347], ["O", 0.9813, 0.8635, 0.3498], ["O", 0.4468, 0.9777, 0.4311], ["Hf", 0.8362, 0.1607, 0.4273], ["O", 0.1623, 0.9484, 0.6853], ["O", 0.6602, 0.5141, 0.7681], ["O", 0.4693, 0.0262, 0.8149], ["O", 0.9258, 0.225, 0.3528], ["O", 0.7136, 0.4499, 0.5136], ["O", 0.8633, 0.3021, 0.6471], ["O", 0.2677, 0.999, 0.3785], ["O", 0.7816, 0.7241, 0.4914], ["O", 0.804, 0.5, 0.3022], ["O", 0.9904, 0.3419, 0.4548], ["O", 0.6757, 0.2937, 0.737], ["O", 0.9739, 0.6618, 0.7323], ["Si", 0.3314, 0.8118, 0.5517], ["O", 0.8829, 0.9839, 0.4149], ["O", 0.3855, 0.3137, 0.5986], ["Hf", 0.5112, 0.8293, 0.4168], ["O", 0.9536, 0.4311, 0.5488], ["O", 0.796, 0.5568, 0.4216], ["H", 0.655, 0.543, 0.2078], ["H", 0.1408, 0.3454, 0.2885], ["H", 0.3383, 0.3353, 0.2792], ["H", 0.514, 0.9376, 0.2913], ["H", 0.095, 0.8716, 0.8246], ["H", 0.1418, 0.3089, 0.8839], ["H", 0.4469, 0.3894, 0.8339], ["H", 0.2353, 0.6203, 0.8244]]}, "definitions": "The barrier for holes is the channel's valence edge less the insulator's, and that for electrons is the insulator's conduction edge less the channel's. By our own rule, the glass's valence edge passes over one filled level for every 20 anions, which in oxides usually puts it 0.2 to 0.7 eV under the highest, and with nitrogen can put it further. Its conduction edge passes over up to as many empty levels that are spread over fewer than ten atoms.", "run_times": ["r²SCAN and HSE06 on the channel in our DFT code, 2 runs (3 to 12 atoms): 24 to 45 s each on 16 vCPUs (AMD EPYC, Intel Xeon).", "melt, quench and vibrations of the glass with PET-MAD, 6 runs (99 atoms): 1,576 to 2,757 s each on 4 vCPUs (AMD EPYC).", "r²SCAN relaxation of the glass in our DFT code, 6 runs (99 atoms): 158 to 299 s each on 16 vCPUs (AMD EPYC, Intel Xeon).", "levels of the glass in our DFT code, once with HSE06 and twice with dielectric-dependent PBE0, 6 runs (99 atoms): 419 to 753 s each on 16 vCPUs (AMD EPYC, Intel Xeon).", "melt and quench of the film with PET-MAD, 16 runs (132 atoms): 830 to 1,833 s each on 4 vCPUs (AMD EPYC, Intel Xeon).", "relaxation of the sheet on the film with PET-MAD and D3, 16 runs (168 atoms): 453 to 750 s each on 4 vCPUs (AMD EPYC).", "r²SCAN+rVV10 relaxation of the stack in our DFT code, 16 runs (168 atoms): 106 to 596 s each on 16 vCPUs (AMD EPYC, Intel Xeon)."]}